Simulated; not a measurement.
{"formula": "Cs2Sb", "space_group": "Pnma", "property": "relaxed structure and ground state", "method": {"name": "SCAN", "program": "VASP 6.6.1", "in_general": "The crystal is relaxed with density functional theory in VASP, a plane-wave PAW code, using SCAN, a meta-GGA functional, with spin. DFT starts from a learned potential's guess (PET-MAD or PET-OMat) where that lies near the starting structure, and from the starting structure too where the guess goes far. A few collinear magnetic orders are tried wherever a moment survives, and the relaxation keeps the starting symmetry unless such an order lowers it. All this is at 0 K, for perfectly ordered crystals, without zero-point energy, spin–orbit coupling, a Hubbard U or long-range dispersion forces. VASP gives the energies, forces and stresses, and our own optimiser moves the atoms and the cell, with the stress corrected for the finite cutoff."}, "structure": {"cell": {"a": 16.334, "b": 6.428, "c": 11.22}, "sites": [["Cs", "4c", 0.0108, 0.25, 0.1636], ["Cs", "4c", 0.2113, 0.25, 0.904], ["Cs", "4c", 0.2573, 0.25, 0.2372], ["Cs", "4c", 0.4439, 0.25, 0.9114], ["Sb", "4c", 0.167, 0.25, 0.5613], ["Sb", "4c", 0.3447, 0.25, 0.5872]], "relaxed_in": "SCAN", "starting_structure": "a measured one from the Crystallography Open Database", "before_relaxation": {"space_group": "Pnma", "cell": {"a": 15.985, "b": 6.319, "c": 10.995}, "sites": [["Cs", "4c", 0.0065, 0.25, 0.1743], ["Cs", "4c", 0.2044, 0.25, 0.9059], ["Cs", "4c", 0.2561, 0.25, 0.2398], ["Cs", "4c", 0.4393, 0.25, 0.9136], ["Sb", "4c", 0.1618, 0.25, 0.5629], ["Sb", "4c", 0.3436, 0.25, 0.5916]]}}, "values": {"volume_Å3_per_atom": 49.08, "density_g_per_cm3": 4.37, "formation_energy_eV_per_atom": -0.531, "band_gap_eV": 0.47, "least_direct_gap_eV": 0.53, "magnetic_order": "none"}, "measured": ["Measured at an unlisted temperature: a = 15.985 Å, b = 6.319 Å and c = 10.995 Å (Hirschle and Röhr, Zeitschrift für anorganische und allgemeine Chemie 626, 1992, 2000; COD 1526333). The relaxed volume is 6.1% larger. In the measured cell, the relaxed fractional coordinates put every atom within 0.14 Å of its measured place."], "notes_on_the_results": {"notes": ["Relaxed Cs₂Sb: space group Pnma, 24 atoms in the primitive cell, 49.08 Å³ per atom, 4.37 g/cm³", "Neighbours: Cs1 has 3 Sb (1 at 3.91 and 2 at 4.08 Å) and 10 Cs at 4.11 to 4.91 Å. Cs2 has 7 Cs (4 at 3.75 to 3.81 and 3 at 4.38 to 4.91 Å) and 6 Sb (1 at 3.91, 2 at 3.92 and 3 at 4.17 Å). Cs3 has 6 Cs at 3.75 to 4.76 Å and 6 Sb at 3.92 to 4.18 Å. Cs4 has 4 Sb (1 at 3.66, 1 at 3.98 and 2 at 4.05 Å) and 9 Cs at 3.80 to 5.00 Å. Sb1 has 1 Sb at 2.92 Å and 9 Cs at 3.66 to 4.17 Å. Sb2 has 1 Sb at 2.92 Å and 10 Cs at 3.91 to 4.18 Å.", "DFT ends in this structure both from the starting structure and from a learned potential's guess.", "Formation energy: −0.531 eV per atom, from bcc Cs (space group Im-3m) and rhombohedral Sb (space group R-3m).", "Magnetism: no moments survive from a start with parallel spins.", "Band gap (SCAN): 0.47 eV, indirect, from a point near k = (0.35, 0.26, 0) to Γ. At their nearest, the two edges' k-points lie 0.29 Å⁻¹ apart. The least direct gap is 0.53 eV, at Γ. Here k is in the reciprocal axes of the conventional cell."]}, "run_times": {"this_calculation": ["VASP, SCAN single point, 2 runs (24 atoms, 6 k-points, spin-polarised, light settings): 19 to 23 min each on 4 vCPUs (AMD EPYC).", "The learned potential PET-OMat, finite-difference Hessian to precondition DFT's relaxation, 3 runs (24 atoms): 11 to 13 s each on 4 vCPUs (AMD EPYC), summing to 35 s.", "VASP, SCAN relaxation, 3 runs (24 atoms): from 26 min (6 k-points, 4 steps) to 82 min (8 k-points, 9 steps) on 16 vCPUs (AMD EPYC), summing to 3.0 h.", "VASP, SCAN single point with band energies (24 atoms, 24 k-points, bands at 99 k-points): 1.9 h on 16 vCPUs (AMD EPYC).", "Together these used 81 vCPU-hours."]}}